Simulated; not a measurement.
{"formula": "Er3CrS6", "space_group": "Pnnm", "property": "band gap", "method": {"name": "HSE06, without phonons or spin–orbit coupling", "program": "our DFT code", "known_error": "In our tests on 44 magnetic insulators of 3d metals, HSE06 missed the measured gap, mostly an edge of absorption, by 0.7 eV on average, and was usually too wide."}, "notes": ["The least direct gap is taken within one spin.", "Real 4f levels can lie within the gap, and absorb light below it.", "HSE06 can open a false gap in a magnetic chalcogenide, pnictide or intermetallic compound of V, Cr, Fe, Co or Ni that is really a metal, or make a real gap far too wide: in one of our tests three times the measured one.", "The remaining notes are on the crystal's structure and ground state.", "Er is calculated as trivalent, with its 4f electrons held in the core, so their moment and levels are left out. Its PAW file is pslibrary's, regenerated with an added f projector that was set by agreement with VASP.", "r²SCAN can choose the wrong magnetic order, or give one to a crystal that really has none."], "caution": "The crystal's structure or ground state is in some doubt; see the notes after the results.", "structure": {"cell": {"a": 13.188, "b": 15.859, "c": 3.729}, "sites": [["Er", "4g", 0.2441, 0.0993, 0], ["Er", "4g", 0.3175, 0.8526, 0], ["Er", "4g", 0.4518, 0.2785, 0], ["Cr", "2a", 0, 0, 0], ["Cr", "2c", 0, 0.5, 0], ["S", "4g", 0.1049, 0.2474, 0], ["S", "4g", 0.119, 0.8902, 0], ["S", "4g", 0.1815, 0.4799, 0], ["S", "4g", 0.1879, 0.7103, 0], ["S", "4g", 0.4162, 0.576, 0], ["S", "4g", 0.4792, 0.0984, 0]], "relaxed_in": "r²SCAN", "starting_structure": "a measured one from the Crystallography Open Database"}, "values": {"band_gap_eV": 1.21, "gap_type": "between opposite spins", "valence_top_at": "Γ", "conduction_bottom_at": "Γ", "least_direct_gap_eV": 1.28, "least_direct_gap_at": "Γ"}, "ground_state": {"method": "r²SCAN", "program": "our DFT code", "energy_above_hull_meV_per_atom": 8, "band_gap_eV": 0.77, "magnetic_order_without_4f_moments": "ferromagnetic", "kind_of_order_is_decided_in_this_method": false}, "notes_on_the_results": {"notes": ["The valence top is in the majority spin, and the conduction bottom in the other.", "The remaining notes are on the crystal's structure and ground state.", "The magnetic order is undecided, since the lowest states are too close to rank with confidence.", "The gap depends on the order: in r²SCAN and on the same k-points, another state, with opposed spins and no net moment, has a gap that is 0.09 eV wider."]}, "run_times": {"this_property": ["Our DFT code, HSE06 single point with band energies, 2 runs (40 atoms, 10 k-points, bands at 3 k-points, spin-polarised): 11 to 12 min each on 32 vCPUs (AMD EPYC).", "Our DFT code, PBEsol+U single point, 6 runs (40 atoms, 4 k-points, spin-polarised): 41 to 57 s each on 4 vCPUs (AMD EPYC), summing to 4.8 min.", "Our DFT code, PBEsol+U search for the lowest filling of the orbitals (40 atoms, 4 k-points, spin-polarised, light settings): 77 s on 4 vCPUs (AMD EPYC).", "Together these used 13 vCPU-hours."]}}